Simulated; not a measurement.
{"defect": "a vacancy of O", "passivant": "H", "place": "3.1 Å into the amorphous La₂O₃ from interface 1, amorphous La₂O₃ under amorphous SiO₂", "stack": "amorphous La₂O₃ on amorphous SiO₂", "series": ["the passivants of one O vacancy (at O126, a vacancy of O) in a stack of amorphous La₂O₃ on amorphous SiO₂, by the passivant", "H at the O vacancy of amorphous La₂O₃ in a stack of amorphous La₂O₃ on amorphous SiO₂, by its depth at interface 1, amorphous La₂O₃ under amorphous SiO₂"], "model": "The clean cell has 195 atoms and is 11.0 × 11.0 Å in the plane. It repeats 13 Å of amorphous La₂O₃ and 13 Å of amorphous SiO₂, with no vacuum. The periodic stack has 13 Å of amorphous La₂O₃ and 13 Å of amorphous SiO₂, with two abrupt interfaces and no hydrogen. Both glasses were melted and quenched together, with walls to keep their cations from mixing, on the learned potential NEP89, and then annealed on the learned potential PET-MAD, while a restraint kept the layers from polarising along the normal. This one was chosen from 8 that r²SCAN relaxed, by their energies, gaps, built-in fields and odd coordinations. r²SCAN aged it by keeping whichever of 280 local disturbances lowered it, and relaxed its atoms and its period at a fixed area. It is one model of many possible local structures.", "method": "Plane-wave PAW DFT in our DFT code, with waves that fade out about a cutoff of 510 eV and end at 561, the one k-point (¼, ¼, ¼) and 0.01 eV of Gaussian smearing. The meta-GGA r²SCAN and the screened hybrid HSE06 each relaxed all the atoms, at a fixed lattice. The learned potential PET-MAD, which knows no charge, relaxed 40 starts of the bare defect and 44 with the passivant, and proposed their forms. Rough neutral single points, and then the relaxed states' orbitals, suggested which charges could be stable with the Fermi level between about -0.2 and 5.0 eV on HSE06's scale below. No charge past ±4 was tried, nor past ±2 in a cell that differs from the clean one only by an O atom or an added H. r²SCAN relaxed the likeliest forms, and any that were built by rule, with the charge +2, +1, 0, −1 or −2 when bare and +3, +2, +1, 0 or −1 with the passivant. In each charge that the bare defect or the passivated one held, it also relaxed any new form among the lowest two that another learned potential found from those forms and 32 or more distortions. For the bare and the passivated defect that search had two rounds, whose starts and forms are counted together, repeats included. The second had more and other distortions, and handed up to twice as many forms to r²SCAN. In the end, in the model of the images, one Gaussian and its dipole were replaced, unless that gave a lower energy, by three Gaussian charges of either sign, at the defect's centre and 4 Å above and below it, which add up to its own and are fitted to the far atoms' potential. The forms were then ranked again. HSE06 relaxed the lowest of them, and further starts. Each charge's lowest state was then solved again with a free spin and a search for lower electronic states. A charge counts only if it stays at the defect, and its periodic images are removed by this study's own solution of Komsa and Pasquarello's model for layered dielectrics. The single points are only of the charges that HSE06 holds. So small a cell can't show a shallow level. A layer's band edges are calculated apart, in the same functional on a k-mesh, and lined up by the potential at its inner atoms. They are the bulk material's, and lack a thin layer's confinement, though a monolayer's are those of the lone sheet. A crystal's have r²SCAN's shift from spin–orbit coupling, which nothing else has, and a glass's lie in the tails of its bands. No energy has vibrations or temperature.", "known_errors": "Against 10 measured activation energies of H₂'s reaction with dangling bonds and of the H's loss, with zero-point terms, HSE06 was 0.35 eV off on average (16% of their size). That missed our marks, but beat predicting no change between like cases. The others' mean misses were: HISS 0.36 eV (17%), r²SCAN 0.39 eV (18%). At the Si and Ge of a channel, its barriers counted from H₂ in the gas were on average 0.33 eV too low (21%), and its energies to free an H atom 0.48 eV too high (18%). Some of the measured barriers count from H₂ dissolved in the oxide, which could move that first error by 0.1 eV (6%) either way. Those are all in Si, SiGe, SiC or SiO₂, and no other material's, passivant's or step's energy was checked. r²SCAN's anharmonic X–H stretches were on average 2.6% from 12 measured ones, some of them on free surfaces. That failed our check, as it did no better between like cases than predicting no change. Against 10 measured levels of dangling bonds at Si and SiC under SiO₂, HSE06 was 0.58 eV off on average (28% of the gap). That failed our check, as it did no better between like cases than predicting no change. On Si its +1/0 levels were on average 0.31 eV too low (28%), and its 0/−1 levels 0.13 eV too high (12%). On SiC those of a C adatom over a second-layer C, which may not be the measured centre, were 2.01 eV too high (62%). Against 46 measured levels of main-group defects in bulk crystals, placed in the middle of such stacks' channels, HSE06 gave a value for 43, and was 0.13 eV off on average (7% of the gap). That missed our marks, but beat predicting no change between like cases. Against 24 measured levels of transition metals placed likewise, HSE06 was 0.18 eV off on average (13% of the gap). That passed our check. Against 9 measured levels in insulators, which are less surely assigned, HSE06 gave a value for 7, and was 0.54 eV off on average (8% of the insulator's calculated gap), mostly too low. That missed our marks, but beat predicting no change between like cases. Against 36 measured valence offsets at insulators, HSE06 was 0.73 eV off on average (36% of their size), mostly too low. That missed our marks, but beat predicting no change between like cases. HSE06's isotropic hyperfine couplings were a median of 22% from 9 measured ones. That missed our marks, but beat predicting no change between like cases. A 4×4 k-mesh moved r²SCAN's formation energies of seven defects by up to 0.03 eV (about 1%) in a stack on Si that is 12 Å wide, and a Si vacancy's by 0.18 eV (about 5%) in one of 11 Å. The search for forms had one round unless the method says two, and it can miss a lower one, above all in a glass. After one round, a harder search put some charge over 0.1 eV lower in r²SCAN in 18 of 70 random defects, by 0.55 eV on average (19% of those formation energies) and up to 1.3. After two, a third round did so in 8 of 50 others, by 0.47 eV on average (23% of those formation energies) and up to 1.0. A state with fewer than two unpaired electrons had our DFT code's light search for lower electronic states, and its standard one lowered none of 180 such states. In 139 defects, VASP's r²SCAN levels on the same structures differed by 0.02 eV on average (0.8% of the first layer's HSE06 gap). In 73 cases drawn at random, a wider search from another seed found a passivated form over 0.1 eV lower in r²SCAN for 21, by up to 3.44 eV (74% of its binding energy). In 69 cases, VASP's r²SCAN binding energy on the same structures differed by 0.03 eV on average (0.5%).", "notes": ["In HSE06's charge +3 the passivant has left the vacancy's neighbours, and bonds only to O70. That charge's energies and levels are those of the open vacancy with the passivant beside it.", "In HSE06's charge +2 the passivant has left the vacancy's neighbours, and bonds only to O134. That charge's energies and levels are those of the open vacancy with the passivant beside it.", "The lone interstitial: In HSE06's charge +2 it brings the new bonds La6–O176, La19–O168, La20–O73, La31–O89, La31–H196, La34–O62 and O158–H196. In HSE06's charge +1 it brings the new bonds La3–O62, La3–O134, La6–O176, La19–O168, La23–O178, La28–O41, La33–O170, La34–O62 and O41–H196. In HSE06's charge −1 it brings the new bonds La3–H196, La17–O89, La24–H196, La31–H196 and La34–H196. ", "Bare: No vacancy was annealed. An ionic glass can close up around an ionised one, so charge +2 may reach lower forms, which would raise its levels. In two bulk cells of amorphous IGZO, anneals gained 0.5 to 0.9 eV, though much of that may have been the glass's own ageing.", "Bare: A level within about 1 eV of an edge of amorphous La₂O₃ may be that of a carrier which the glass traps by itself, beside the defect.", "Bare: At a level outside the gap of amorphous La₂O₃, one of the two charges would in time give its carrier to those bands. It stays at the defect here, since this thin cell's gap is wider or its own atoms hold it.", "Bare: In TASK charge 0 and −1 has another spin than in HSE06.", "With the passivant: In HSE06 the search found a lower electronic state for charge −1, whose energy is given without a relaxation of its own.", "With the passivant: In r²SCAN the search found a lower electronic state for charge −1, whose energy is given without a relaxation of its own.", "With the passivant: In charge +3 the atoms ended in different forms in HSE06 and r²SCAN, so part of their difference is one of structure.", "With the passivant: In HSE06's charge +3 and +2 the stack has rebonded well beyond the defect, and an atom over 5 Å away has moved by over 1 Å. Its energy and levels include that rearrangement.", "With the passivant: A level within about 1 eV of an edge of amorphous La₂O₃ may be that of a carrier which the glass traps by itself, beside the defect.", "With the passivant: In charge +2 it lies 4.5 Å into the amorphous La₂O₃ from interface 1, amorphous La₂O₃ under amorphous SiO₂.", "Bare: In a separate study, in a cell of twice the area, charge −1 didn't stay at the defect or gave no result, so it may be bound only by the small cell."], "conventions": "Edges, levels and orbitals count from each functional's own valence edge of amorphous La₂O₃, where that layer comes nearest to the bare defect, though a lone interstitial inside that layer counts from the edge at its own place. A built-in field makes that edge vary with depth, which moves any energy that changes the charge. A binding energy is what it takes to remove the passivant, and a reaction energy is negative where passivation gives energy off. An energy at an edge or at mid-gap has the Fermi level there in amorphous La₂O₃, and each defect in its lowest held charge. Atoms keep their numbers in the clean stack, added ones follow those, and z runs across the layers. Each near atom is at its periodic image nearest the defect, so a bond may cross the cell's edge. An IAO charge is an atom's charge in our DFT code's intrinsic atomic orbitals.", "band_edges_eV": {"HSE06": {"amorphous La₂O₃": {"valence": 0.0, "conduction": 4.72}, "amorphous SiO₂": {"valence": -2.11, "conduction": 5.37}}, "HISS": {"amorphous La₂O₃": {"valence": 0.0, "conduction": 5.35}, "amorphous SiO₂": {"valence": -2.38, "conduction": 6.16}}, "TASK": {"amorphous La₂O₃": {"valence": 0.0, "conduction": 4.85}, "amorphous SiO₂": {"valence": -2.17, "conduction": 6.33}}, "r²SCAN": {"amorphous La₂O₃": {"valence": 0.0, "conduction": 3.73}, "amorphous SiO₂": {"valence": -1.89, "conduction": 4.47}}}, "binding_energy_eV": {"against a free H atom": {"with both in charge +1": {"HSE06": 3.43, "HISS": 3.51, "r²SCAN": 3.47}, "with both in charge 0": {"HSE06": 3.42, "HISS": 3.5, "r²SCAN": 3.47}, "with both in charge −1": {"HSE06": 3.43, "HISS": 3.52, "r²SCAN": 3.48}, "at the valence edge": {"HSE06": 5.35, "HISS": 5.91, "r²SCAN": 4.71}, "at mid-gap": {"HSE06": 2.99, "HISS": 3.24, "r²SCAN": 2.85}, "at the conduction edge": {"HSE06": 3.43, "HISS": 3.52, "r²SCAN": 3.48}}, "against interstitial H, as found at one place 5.5 Å into the amorphous La₂O₃": {"at the valence edge, where HSE06 gives that the charge +2": {"r²SCAN": -0.26}, "at mid-gap, where HSE06 gives that the charge +1": {"r²SCAN": -0.26}, "at the conduction edge, where HSE06 gives that the charge −1": {"HSE06": -0.3, "r²SCAN": -0.14}}}, "reaction_energy_at_mid-gap_eV": {"exchanging atoms with H₂ molecules": {"HSE06": -0.72, "HISS": -0.98, "r²SCAN": -0.51}}, "effect on the gap of amorphous La₂O₃": {"bare, it has a deep level in the gap; with the passivant, it has a deep level in the gap, but in charge +3 the passivant has left the vacancy": ["HSE06", "HISS", "TASK", "r²SCAN"]}, "lowest_held_charges_as_the_Fermi_level_rises_through_that_gap": {"bare": {"HSE06": ["+2", "+1", "0", "−1"], "HISS": ["+2", "+1", "0", "−1"], "TASK": ["+2", "+1", "0", "−1", "−2"], "r²SCAN": ["+2", "+1", "0", "−1"]}, "passivated": {"HSE06": ["+3", "+1", "0", "−1"], "HISS": ["+3", "+1", "0", "−1"], "TASK": ["+3", "+1", "0", "−1"], "r²SCAN": ["+3", "+1", "0", "−1"]}}, "charge_transition_levels_eV": {"bare": {"+2/+1": {"HSE06": 3.74, "HISS": 4.23, "TASK": 3.43, "r²SCAN": 2.97}, "+1/0": {"HSE06": 4.13, "HISS": 4.64, "TASK": 3.78, "r²SCAN": 3.34}, "0/−1": {"HSE06": 4.43, "HISS": 4.99, "TASK": 4.11, "r²SCAN": 3.64}, "−1/−2": {"HSE06": 4.79, "HISS": 5.38, "TASK": 4.74}}, "passivated": {"+3/+2, which are never the lowest together in HSE06": {"HSE06": 3.66, "HISS": 4.16, "TASK": 3.25, "r²SCAN": 2.97}, "+3/+1": {"HSE06": 2.83, "HISS": 3.32, "TASK": 2.22, "r²SCAN": 2.1}, "+2/+1, which are never the lowest together in HSE06": {"HSE06": 2.01, "HISS": 2.48, "TASK": 1.19, "r²SCAN": 1.24}, "+1/0": {"HSE06": 4.13, "HISS": 4.65, "TASK": 3.83, "r²SCAN": 3.34}, "0/−1": {"HSE06": 4.42, "HISS": 4.97, "TASK": 4.12, "r²SCAN": 3.63}}}, "agreement_of_the_functionals": {"spread_of_the_binding_energy_at_mid-gap": "0.39 eV, or 13% of HSE06's binding energy", "all_give_the_reaction_with_the_elements_one_sign": true}, "bare_at_mid-gap_in_HSE06": [{"charge": "+2", "net_spin_moment_mu_B": 0, "atoms": [{"atom": "La1", "bonds_angstrom": {"O70": 2.239, "O167": 2.281, "O64": 2.365, "O157": 2.429, "O84": 2.534}, "iao_charge": 1.14, "iao_charge_in_the_clean_stack": 1.08}, {"atom": "La31", "bonds_angstrom": {"O142": 2.296, "O85": 2.346, "O158": 2.491, "O70": 2.501, "O45": 2.794}, "iao_charge": 1.22, "iao_charge_in_the_clean_stack": 1.21}, {"atom": "La20", "bonds_angstrom": {"O178": 2.345, "O89": 2.391, "O146": 2.395, "O88": 2.477, "O73": 2.588, "O158": 2.781}, "iao_charge": 1.17, "iao_charge_in_the_clean_stack": 1.21}, {"atom": "La34", "bonds_angstrom": {"O89": 2.291, "O190": 2.362, "O62": 2.451, "O63": 2.477, "O45": 2.611, "O64": 2.825}, "iao_charge": 1.18, "iao_charge_in_the_clean_stack": 1.2}, {"atom": "La19", "bonds_angstrom": {"O74": 2.369, "O153": 2.407, "O184": 2.413, "O48": 2.439, "O131": 2.635, "O168": 2.654}, "iao_charge": 1.18, "iao_charge_in_the_clean_stack": 1.16}, {"atom": "O177", "bonds_angstrom": {"La7": 2.167, "La4": 2.353, "La28": 2.535}, "bond_angles_degrees": [92.0, 118.5, 138.6], "iao_charge": -0.69, "iao_charge_in_the_clean_stack": -0.7}], "distances_across_the_defect_angstrom": {"La1–La31": 4.1, "La1–La34": 4.2, "La20–La34": 4.38, "La31–La34": 4.41, "La31–La20": 4.44, "La1–La20": 5.17}, "new_bonds_angstrom": {"La19–O168": 2.65, "La20–O73": 2.59, "La34–O62": 2.45}, "broken_bonds_angstrom": {"La19–O177": 3.22}, "largest_move_of_a_host_atom_angstrom": {"within 5 Å": 0.54, "beyond": 0.46}, "localised_orbitals": [{"eV": 4.49, "spin": "both", "filling": 0.0, "share_on_the_near_atoms": 0.78, "largest_shares": {"La1": 0.21, "La31": 0.07, "O88": 0.07, "O89": 0.07}}], "included_correction_for_periodic_images_eV": 0.05}], "passivated_in_HSE06": [{"charge": "+3", "net_spin_moment_mu_B": 0, "atoms": [{"atom": "H196", "bonds_angstrom": {"O70": 0.988}, "iao_charge": 0.34}, {"atom": "La8", "bonds_angstrom": {"O132": 2.306, "O153": 2.321, "O81": 2.379, "O66": 2.504, "O178": 2.583, "O56": 2.863}, "iao_charge": 1.1, "iao_charge_in_the_clean_stack": 1.1}, {"atom": "O168", "bonds_angstrom": {"La12": 2.306, "La3": 2.412, "La11": 2.561}, "bond_angles_degrees": [93.3, 117.8, 133.4], "iao_charge": -0.76, "iao_charge_in_the_clean_stack": -0.77}, {"atom": "La10", "bonds_angstrom": {"O87": 2.323, "O86": 2.328, "O56": 2.371, "O178": 2.494, "O75": 2.566, "O195": 2.7}, "iao_charge": 1.12, "iao_charge_in_the_clean_stack": 1.1}, {"atom": "O81", "bonds_angstrom": {"La14": 2.327, "La8": 2.379, "La23": 2.382}, "bond_angles_degrees": [93.0, 120.7, 130.0], "iao_charge": -0.72, "iao_charge_in_the_clean_stack": -0.73}, {"atom": "La14", "bonds_angstrom": {"O81": 2.327, "O66": 2.382, "O139": 2.415, "O51": 2.486, "O76": 2.573, "O56": 2.787, "O176": 3.038}, "iao_charge": 1.17, "iao_charge_in_the_clean_stack": 1.11}, {"atom": "O79", "bonds_angstrom": {"La35": 2.342, "La31": 2.412, "La27": 2.424, "La23": 2.439}, "bond_angles_degrees": [103.5, 104.7, 105.9, 106.2, 115.9, 119.2], "iao_charge": -0.68, "iao_charge_in_the_clean_stack": -0.71}, {"atom": "La16", "bonds_angstrom": {"O76": 2.318, "O195": 2.327, "O137": 2.414, "O47": 2.417, "O87": 2.516}, "iao_charge": 1.13, "iao_charge_in_the_clean_stack": 1.1}], "new_bonds_angstrom": {"La1–O45": 2.46, "La2–O160": 2.82, "La4–O88": 2.66, "La7–O166": 3.02, "La8–O81": 2.38, "La14–O56": 2.79, "La14–O176": 3.04, "La18–O55": 2.38, "La20–O73": 2.54, "La25–O64": 2.84, "La31–O79": 2.41, "La34–O62": 2.43, "O70–H196": 0.99}, "broken_bonds_angstrom": {"La8–O168": 3.41, "La10–O81": 3.43, "La14–O79": 4.14, "La16–O55": 3.31, "La18–O88": 3.81, "La22–O137": 3.31, "La24–O45": 3.74, "La27–O55": 3.87, "La31–O45": 3.43, "La33–O58": 3.27, "La33–O81": 3.52, "La34–O64": 3.83, "La36–O70": 3.97}, "largest_move_of_a_host_atom_angstrom": {"within 5 Å": 1.19, "beyond": 1.1}, "included_correction_for_periodic_images_eV": 0.11, "near_atoms_angstrom": {"La1": [0.98, -0.36, 2.2], "O45": [-1.29, -1.2, 1.75], "O89": [-2.19, 0.57, -1.13], "O70": [1.55, -2.1, 0.58], "H196": [2.1, -1.73, -0.15], "La31": [-0.47, -2.59, -1.27], "La20": [-0.39, 1.63, -2.43], "O88": [1.92, 1.88, -1.54], "La34": [-2.84, 0.66, 1.07], "O158": [0.1, -0.96, -3.04], "O64": [0.41, 1.86, 2.69], "O167": [3.12, 0.64, 1.81], "La12": [3.75, 0.75, -0.48], "O146": [-0.48, 3.88, -1.55], "O190": [-2.76, 3.07, 1.17], "La36": [-1.29, -2.91, 3.24], "La18": [2.3, -1.07, -3.92], "O178": [-2.31, 1.72, -3.82], "La3": [-3.92, 0.44, -2.75], "O79": [-1.4, -3.6, -3.25], "La11": [3.16, 2.7, -3.39], "La35": [-1.27, -1.9, -4.85], "O47": [-3.69, -1.68, -3.7], "O168": [5.12, 1.68, -2.09], "La27": [-3.77, -3.86, -2.81], "O153": [-3.83, 4.75, -1.95], "La23": [-0.16, 5.33, -3.61], "La8": [-3.94, 3.72, -4.02], "La10": [-2.38, 1.47, -6.3], "O195": [-4.71, 0.81, -5.11], "O87": [-2.67, -0.83, -6.45], "O81": [-1.96, 4.61, -4.99], "O75": [0.02, 1.45, -7.22], "O139": [-1.43, -3.53, -6.59], "O132": [4.84, 3.65, -4.66], "La16": [-5.0, -1.42, -5.71], "O66": [-4.6, -4.98, -4.76], "O137": [4.17, -1.01, -7.23], "O56": [-3.99, 3.12, -6.82], "O76": [-4.39, -3.06, -7.23], "La14": [-3.15, -5.23, -6.63], "O86": [-2.33, 1.51, -8.62], "O51": [-2.61, 5.34, -9.02], "O176": [-5.18, 5.3, -8.84]}}, {"charge": "+2", "net_spin_moment_mu_B": 1, "atoms": [{"atom": "H196", "bonds_angstrom": {"O134": 0.98}, "iao_charge": 0.32}, {"atom": "La1", "bonds_angstrom": {"O167": 2.303, "O70": 2.329, "O64": 2.37, "O157": 2.488, "O84": 2.648}, "iao_charge": 0.98, "iao_charge_in_the_clean_stack": 1.08}, {"atom": "La8", "bonds_angstrom": {"O153": 2.3, "O132": 2.305, "O81": 2.378, "O66": 2.516, "O178": 2.602, "O56": 2.897}, "iao_charge": 1.09, "iao_charge_in_the_clean_stack": 1.1}, {"atom": "O168", "bonds_angstrom": {"La12": 2.301, "La3": 2.388, "La11": 2.507}, "bond_angles_degrees": [96.5, 116.9, 138.8], "iao_charge": -0.75, "iao_charge_in_the_clean_stack": -0.77}, {"atom": "La10", "bonds_angstrom": {"O87": 2.319, "O86": 2.348, "O56": 2.366, "O178": 2.476, "O75": 2.585, "O195": 2.686}, "iao_charge": 1.12, "iao_charge_in_the_clean_stack": 1.1}, {"atom": "O81", "bonds_angstrom": {"La14": 2.314, "La8": 2.378, "La23": 2.389}, "bond_angles_degrees": [93.2, 120.9, 130.5], "iao_charge": -0.72, "iao_charge_in_the_clean_stack": -0.73}, {"atom": "La14", "bonds_angstrom": {"O81": 2.314, "O66": 2.374, "O139": 2.396, "O51": 2.509, "O76": 2.572, "O56": 2.822, "O176": 3.111}, "iao_charge": 1.16, "iao_charge_in_the_clean_stack": 1.11}, {"atom": "O79", "bonds_angstrom": {"La35": 2.289, "La23": 2.429, "La27": 2.434, "La31": 2.61}, "bond_angles_degrees": [101.4, 103.7, 105.2, 108.6, 114.7, 121.3], "iao_charge": -0.7, "iao_charge_in_the_clean_stack": -0.71}], "new_bonds_angstrom": {"La2–O160": 2.88, "La4–O88": 2.5, "La8–O81": 2.38, "La14–O56": 2.82, "La14–O176": 3.11, "La18–O55": 2.39, "La20–O73": 2.64, "La31–O79": 2.61, "La34–O62": 2.51, "O134–H196": 0.98}, "broken_bonds_angstrom": {"La8–O168": 3.38, "La10–O81": 3.49, "La14–O79": 4.13, "La16–O55": 3.2, "La18–O88": 4.06, "La22–O137": 3.36, "La27–O55": 3.91, "La31–O45": 3.16, "La33–O81": 3.56}, "largest_move_of_a_host_atom_angstrom": {"within 5 Å": 1.17, "beyond": 1.1}, "hirshfeld_spins": {"La1": 0.29, "La31": 0.18, "La20": 0.13, "H196": 0.07}, "hyperfine_couplings_MHz": [{"atom": "La1", "isotope": "La-139", "isotropic": 508.4, "principal_values": [481.3, 485.1, 558.9]}, {"atom": "La31", "isotope": "La-139", "isotropic": 131.4, "principal_values": [112.3, 115.5, 166.5]}, {"atom": "La20", "isotope": "La-139", "isotropic": 76.1, "principal_values": [67.9, 69.8, 90.5]}, {"atom": "La12", "isotope": "La-139", "isotropic": 26.6, "principal_values": [24.3, 25.0, 30.6]}], "localised_orbitals": [{"eV": 3.18, "spin": "up", "filling": 1.0, "share_on_the_near_atoms": 0.81, "largest_shares": {"H196": 0.26, "La1": 0.21, "La31": 0.11, "La20": 0.07}}], "included_correction_for_periodic_images_eV": -0.04}, {"charge": "+1", "net_spin_moment_mu_B": 0, "atoms": [{"atom": "H196", "bonds_angstrom": {"La1": 2.355, "La31": 2.578, "La20": 2.771}, "bond_angles_degrees": [103.5, 105.4, 148.9], "iao_charge": -0.32}], "new_bonds_angstrom": {"La1–H196": 2.36, "La20–O73": 2.75, "La20–H196": 2.77, "La31–H196": 2.58, "La34–O62": 2.6}, "largest_move_of_a_host_atom_angstrom": {"within 5 Å": 0.29, "beyond": 0.37}, "localised_orbitals": [{"eV": 0.04, "spin": "both", "filling": 1.0, "share_on_the_near_atoms": 0.71, "largest_shares": {"H196": 0.39, "O89": 0.15}}], "included_correction_for_periodic_images_eV": -0.01}, {"charge": "0", "net_spin_moment_mu_B": 1, "atoms": [{"atom": "H196", "bonds_angstrom": {"La1": 2.355, "La31": 2.548, "La20": 2.725}, "bond_angles_degrees": [103.5, 105.9, 148.4], "iao_charge": -0.31}], "new_bonds_angstrom": {"La1–H196": 2.35, "La20–O73": 2.8, "La20–H196": 2.72, "La31–H196": 2.55, "La34–O62": 2.48}, "largest_move_of_a_host_atom_angstrom": {"within 5 Å": 0.47, "beyond": 0.52}, "hirshfeld_spins": {"La7": 0.2, "La12": 0.15, "La1": 0.13, "La28": 0.12}, "hyperfine_couplings_MHz": [{"atom": "La7", "isotope": "La-139", "isotropic": 144.5, "principal_values": [128.8, 129.5, 175.2]}, {"atom": "La12", "isotope": "La-139", "isotropic": 87.8, "principal_values": [75.7, 79.1, 108.6]}, {"atom": "La1", "isotope": "La-139", "isotropic": 71.1, "principal_values": [61.9, 64.0, 87.3]}, {"atom": "La28", "isotope": "La-139", "isotropic": 68.0, "principal_values": [60.0, 63.2, 80.7]}], "localised_orbitals": [{"eV": 0.14, "spin": "up", "filling": 1.0, "share_on_the_near_atoms": 0.73, "largest_shares": {"H196": 0.41, "O89": 0.14}}, {"eV": 0.14, "spin": "down", "filling": 1.0, "share_on_the_near_atoms": 0.73, "largest_shares": {"H196": 0.41, "O89": 0.14}}, {"eV": 3.43, "spin": "up", "filling": 1.0, "share_on_the_near_atoms": 0.36, "largest_shares": {"La7": 0.15, "La12": 0.1, "O70": 0.08, "O167": 0.08}}], "included_correction_for_periodic_images_eV": 0.0}, {"charge": "−1", "net_spin_moment_mu_B": 0, "atoms": [{"atom": "H196", "bonds_angstrom": {"La1": 2.369, "La31": 2.569, "La20": 2.682}, "bond_angles_degrees": [99.9, 104.5, 147.0], "iao_charge": -0.31}, {"atom": "La16", "bonds_angstrom": {"O76": 2.302, "O195": 2.355, "O55": 2.43, "O137": 2.464, "O47": 2.467}, "iao_charge": 1.1, "iao_charge_in_the_clean_stack": 1.1}, {"atom": "O87", "bonds_angstrom": {"La35": 2.263, "La10": 2.295, "La32": 2.309}, "bond_angles_degrees": [108.8, 119.7, 128.8], "iao_charge": -0.68, "iao_charge_in_the_clean_stack": -0.69}, {"atom": "La24", "bonds_angstrom": {"O48": 2.334, "O131": 2.374, "O45": 2.394, "O142": 2.448, "O187": 2.66, "O181": 2.957}, "iao_charge": 1.15, "iao_charge_in_the_clean_stack": 1.19}, {"atom": "O62", "bonds_angstrom": {"La15": 2.361, "La12": 2.454, "La34": 2.464}, "bond_angles_degrees": [98.0, 108.5, 137.8], "iao_charge": -0.77, "iao_charge_in_the_clean_stack": -0.8}], "new_bonds_angstrom": {"La1–H196": 2.37, "La3–O134": 2.94, "La19–O168": 2.87, "La20–H196": 2.68, "La31–H196": 2.57, "La34–O62": 2.46}, "broken_bonds_angstrom": {"La16–O87": 3.44, "La24–O62": 3.22}, "largest_move_of_a_host_atom_angstrom": {"within 5 Å": 0.58, "beyond": 0.94}, "hirshfeld_spins": {"La7": 0.13, "La31": -0.12, "La15": 0.11, "La18": -0.08}, "localised_orbitals": [{"eV": 0.28, "spin": "down", "filling": 1.0, "share_on_the_near_atoms": 0.7, "largest_shares": {"H196": 0.38, "O89": 0.16, "O178": 0.07}}, {"eV": 0.29, "spin": "up", "filling": 1.0, "share_on_the_near_atoms": 0.71, "largest_shares": {"H196": 0.39, "O89": 0.16, "O178": 0.07}}, {"eV": 3.7, "spin": "up", "filling": 1.0, "share_on_the_near_atoms": 0.32, "largest_shares": {"La7": 0.17, "La12": 0.11, "La28": 0.11, "La15": 0.08}}, {"eV": 3.83, "spin": "down", "filling": 1.0, "share_on_the_near_atoms": 0.59, "largest_shares": {"La28": 0.17, "La12": 0.12, "La1": 0.09, "La31": 0.09}}], "included_correction_for_periodic_images_eV": 0.02}], "hydrogen's_vibrations_in_r²SCAN": {"charge": "+3", "stretches_with_only_that_bond's_atoms_moving_per_cm": [{"bond": "O70–H196", "length_angstrom": 0.995, "with_H": {"harmonic": 3109, "anharmonic_fundamental": 2700}, "with_D": {"harmonic": 2263, "anharmonic_fundamental": 2054}}], "harmonic_modes_of_its_H_with_all_other_atoms_held_per_cm": [868, 1042, 3007], "their_zero_point_energy_eV": {"H": 0.305, "D": 0.216}}, "higher_forms_with_the_passivant": {"charge +3": {"r²SCAN": [{"eV_higher": 0.03, "net_spin_moment_mu_B": 0, "new_bonds_angstrom": {"La2–O160": 2.83, "La4–O88": 2.62, "La8–O81": 2.46, "La10–O195": 2.85, "La14–O56": 2.84, "La14–O176": 3.08, "La18–O55": 2.37, "La31–O79": 2.55, "O134–H196": 0.97}, "broken_bonds_angstrom": {"La8–O168": 3.19, "La10–O81": 3.29, "La14–O79": 4.12, "La18–O88": 4.07, "La19–O168": 3.34, "La27–O55": 3.76, "La31–O45": 3.31, "La33–O81": 3.41}}, {"eV_higher": 0.14, "net_spin_moment_mu_B": 0, "new_bonds_angstrom": {"La1–O88": 2.59, "La2–O160": 2.85, "La8–O81": 2.42, "La12–H196": 2.69, "La14–O56": 2.81, "La14–O176": 3.08, "La18–O55": 2.46, "La31–O79": 2.59, "O88–H196": 0.98}, "broken_bonds_angstrom": {"La8–O168": 3.2, "La10–O81": 3.42, "La11–O88": 3.98, "La14–O79": 4.15, "La18–O88": 4.05, "La19–O168": 3.32, "La27–O55": 3.87, "La31–O45": 3.17, "La33–O81": 3.57}}, {"eV_higher": 0.3, "net_spin_moment_mu_B": 0, "new_bonds_angstrom": {"La2–O160": 2.9, "La8–O81": 2.46, "La14–O176": 3.1, "La18–O55": 2.94, "La20–H196": 2.57, "La31–O79": 2.57, "La31–H196": 2.73, "O89–H196": 0.98}, "broken_bonds_angstrom": {"La8–O168": 3.35, "La8–O195": 3.31, "La10–O81": 3.31, "La14–O79": 4.09, "La27–O55": 3.62, "La31–O45": 3.29, "La33–O81": 3.24}}, {"eV_higher": 0.34, "net_spin_moment_mu_B": 0, "new_bonds_angstrom": {"La2–O160": 2.84, "La4–O88": 2.61, "La8–O81": 2.43, "La10–O195": 2.79, "La14–O56": 2.82, "La14–O176": 3.04, "La18–O55": 2.44, "La31–O79": 2.45, "O45–H196": 0.98}, "broken_bonds_angstrom": {"La8–O168": 3.37, "La10–O81": 3.34, "La14–O79": 4.14, "La18–O88": 3.9, "La19–O168": 3.44, "La27–O55": 3.78, "La31–O45": 3.67, "La33–O81": 3.43}}, {"eV_higher": 0.41, "net_spin_moment_mu_B": 0, "new_bonds_angstrom": {"La2–O160": 2.91, "La8–O81": 2.49, "La14–O176": 3.08, "La18–O55": 2.94, "La31–O79": 2.46, "La31–H196": 2.79, "O45–H196": 0.98}, "broken_bonds_angstrom": {"La7–O70": 3.28, "La8–O168": 3.25, "La10–O81": 3.23, "La14–O79": 4.07, "La19–O177": 3.3, "La27–O55": 3.54, "La31–O45": 3.62, "La33–O81": 3.28}}]}, "charge +2": {"HSE06": [{"eV_higher": 0.18, "net_spin_moment_mu_B": 1, "new_bonds_angstrom": {"La1–O134": 2.47, "La2–O160": 3.02, "La4–O88": 2.53, "La8–O81": 2.4, "La11–O195": 3.1, "La18–O55": 2.49, "La18–O137": 3.14, "La18–O195": 2.75, "La19–O168": 2.81, "La20–O73": 2.72, "La20–O134": 2.68, "La31–O79": 2.7, "La31–O134": 2.59, "La34–O62": 2.45, "O134–H196": 0.97}, "broken_bonds_angstrom": {"La8–O168": 3.28, "La8–O195": 4.04, "La10–O81": 3.45, "La10–O195": 4.45, "La12–O134": 3.88, "La14–O79": 4.09, "La18–O88": 4.16, "La18–O134": 4.52, "La24–O62": 3.23, "La27–O55": 3.93, "La28–O134": 4.7, "La31–O158": 3.69, "La33–O81": 3.56}}], "r²SCAN": [{"eV_higher": 0.06, "net_spin_moment_mu_B": 1, "new_bonds_angstrom": {"O190–H196": 0.97}, "broken_bonds_angstrom": {"La19–O177": 3.18}}, {"eV_higher": 0.14, "net_spin_moment_mu_B": 1, "new_bonds_angstrom": {"La2–O160": 2.89, "La7–O166": 2.98, "La8–O81": 2.42, "La14–O176": 3.06, "La18–O55": 2.5, "La25–O64": 2.84, "La31–O79": 2.63, "O134–H196": 0.98}, "broken_bonds_angstrom": {"La8–O195": 3.25, "La10–O81": 3.39, "La14–O79": 4.09, "La27–O55": 3.85, "La33–O81": 3.56, "La34–O64": 3.85}}, {"eV_higher": 0.25, "net_spin_moment_mu_B": 1, "new_bonds_angstrom": {"La1–O45": 2.51, "La2–O160": 2.88, "La7–O166": 2.97, "La8–O81": 2.41, "La14–O56": 2.88, "La14–O176": 3.04, "La18–O55": 2.71, "La25–O64": 2.65, "La31–O79": 2.48, "O70–H196": 0.99}, "broken_bonds_angstrom": {"La8–O168": 3.32, "La8–O195": 3.25, "La10–O81": 3.38, "La14–O79": 4.16, "La24–O45": 3.7, "La27–O55": 3.74, "La31–O45": 3.24, "La33–O81": 3.51, "La34–O64": 3.99, "La36–O70": 3.83}}, {"eV_higher": 0.33, "net_spin_moment_mu_B": 1, "new_bonds_angstrom": {"La8–O81": 2.79, "La20–H196": 2.62, "O89–H196": 1.0}, "broken_bonds_angstrom": {"La8–O168": 3.33}}, {"eV_higher": 0.44, "net_spin_moment_mu_B": 1, "new_bonds_angstrom": {"La2–O160": 2.95, "La8–O81": 2.49, "La14–O56": 2.95, "La14–O176": 3.11, "La18–O55": 3.09, "La31–O79": 2.47, "La31–H196": 2.74, "O45–H196": 0.97}, "broken_bonds_angstrom": {"La8–O168": 3.24, "La10–O81": 3.23, "La14–O79": 4.1, "La27–O55": 3.5, "La31–O45": 3.58, "La33–O81": 3.28}}]}, "charge +1": {"r²SCAN": [{"eV_higher": 1.97, "net_spin_moment_mu_B": 0, "new_bonds_angstrom": {"La2–O160": 2.89, "La3–O134": 2.83, "La4–O88": 2.47, "La8–O81": 2.54, "La10–O195": 2.65, "La11–O134": 2.81, "La12–H196": 2.62, "La14–O56": 2.72, "La14–O176": 3.1, "La18–O55": 2.36, "La18–H196": 2.56, "La31–O79": 2.58, "O134–H196": 1.0}, "broken_bonds_angstrom": {"La14–O79": 4.1, "La16–O55": 3.28, "La18–O88": 4.1, "La24–O62": 3.17, "La27–O55": 3.97, "La28–O134": 4.02, "La31–O45": 3.54, "La33–O81": 3.43}}, {"eV_higher": 2.42, "net_spin_moment_mu_B": 0, "new_bonds_angstrom": {"La2–O160": 2.96, "La7–O166": 2.95, "La8–O81": 2.41, "La14–O176": 3.08, "La18–O55": 2.61, "La25–O64": 2.75, "La31–O79": 2.7, "O134–H196": 1.01}, "broken_bonds_angstrom": {"La8–O168": 3.28, "La8–O195": 3.6, "La10–O81": 3.3, "La14–O79": 4.02, "La27–O55": 3.85, "La31–O45": 3.15, "La33–O81": 3.47, "La34–O64": 3.99}}, {"eV_higher": 2.64, "net_spin_moment_mu_B": 0, "new_bonds_angstrom": {"La7–H196": 2.6, "La31–O89": 2.42, "O70–H196": 0.98}, "broken_bonds_angstrom": {"La19–O177": 3.56}}]}, "charge 0": {"r²SCAN": [{"eV_higher": 0.28, "net_spin_moment_mu_B": 1, "new_bonds_angstrom": {"La1–H196": 2.45, "La17–O89": 2.74, "La31–H196": 2.63, "La34–H196": 2.73}, "broken_bonds_angstrom": {"La24–O62": 3.4}}, {"eV_higher": 2.44, "net_spin_moment_mu_B": 1, "new_bonds_angstrom": {"La3–O134": 3.11, "La31–O89": 2.91, "La31–H196": 2.67, "O70–H196": 1.03}}, {"eV_higher": 2.48, "net_spin_moment_mu_B": 1, "new_bonds_angstrom": {"La2–O160": 3.02, "La3–O134": 2.57, "La10–O195": 2.81, "La14–O56": 2.69, "La31–O79": 2.53, "La31–H196": 2.79, "O45–H196": 0.97}, "broken_bonds_angstrom": {"La14–O79": 4.09, "La24–O62": 3.27, "La27–O55": 3.47, "La31–O45": 3.7}}]}, "charge −1": {"r²SCAN": [{"eV_higher": 0.4, "net_spin_moment_mu_B": 0, "new_bonds_angstrom": {"La1–Si107": 3.3, "La1–H196": 2.4, "La7–O166": 2.9, "La8–O81": 2.97, "La20–H196": 2.64, "La23–O142": 2.69, "La31–H196": 2.77, "La36–O64": 2.36}, "broken_bonds_angstrom": {"La8–O168": 3.25, "La19–O177": 3.27, "La23–O81": 3.26, "La24–O142": 3.93, "La27–O55": 3.27, "O64–Si107": 3.41}}]}}, "run_times": ["r²SCAN relaxation in our DFT code, 60 runs (194 to 196 atoms): 94 to 3,361 s each on 16 vCPUs (AMD EPYC, AMD EPYC 9755, Intel Xeon, Intel Xeon 6975P-C, Intel Xeon Platinum 8488C).", "search of the defect's forms with the learned potential PET-MAD, 6 runs (194 to 196 atoms): 153 to 314 s each on 16 vCPUs (AMD EPYC, Intel Xeon).", "r²SCAN single point with a search for lower states in our DFT code, 12 runs (194 to 196 atoms): 114 to 1,136 s each on 16 vCPUs (AMD EPYC, Intel Xeon).", "r²SCAN rough single points on the proposed forms in our DFT code, 14 runs (194 to 196 atoms): 47 to 633 s each on 16 vCPUs (AMD EPYC, AMD EPYC 9755, Intel Xeon, Intel Xeon 6975P-C).", "relaxations with a learned potential, and not DFT, 28 runs (194 to 196 atoms): 6 to 31 s each on one shared H100.", "HSE06 relaxation in our DFT code, 13 runs (194 to 196 atoms): 438 to 4,244 s each on 16 vCPUs (AMD EPYC, Intel Xeon).", "HSE06 single point with a search for lower states in our DFT code (195 atoms): 28 s on one H200.", "HSE06 single point with a search for lower states in our DFT code, 14 runs (194 to 196 atoms): 30 to 109 s each on one H100.", "r²SCAN relaxation in our DFT code, 47 runs (195 atoms): 8 to 31 s each on one H100.", "r²SCAN single point with a search for lower states in our DFT code, 6 runs (195 atoms): 12 to 26 s each on one H100.", "HSE06 relaxation in our DFT code, 10 runs (195 to 196 atoms): 11 to 53 s each on one H100.", "HISS single point with a search for lower states in our DFT code, 5 runs (194 atoms): 566 to 2,465 s each on 32 vCPUs (AMD EPYC, Intel Xeon).", "HISS single point with a search for lower states in our DFT code (195 atoms): 43 s on one H200.", "TASK single point with a search for lower states in our DFT code, 6 runs (194 to 195 atoms): 116 to 3,220 s each on 16 vCPUs (AMD EPYC, Intel Xeon).", "HISS single point with a search for lower states in our DFT code, 5 runs (195 atoms): 43 to 64 s each on one H100.", "TASK single point with a search for lower states in our DFT code, 5 runs (195 atoms): 12 to 39 s each on one H100.", "r²SCAN displacements of hydrogen in our DFT code (195 atoms): 1,143 s on 16 vCPUs (Intel Xeon Platinum 8259CL)."]}